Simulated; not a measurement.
{"formula": "YbAs", "space_group": "Fm-3m", "property": "the elastic constants, and the bulk, shear and Young's moduli", "method": {"name": "small strains, starting from the crystal as relaxed in RPBE", "program": "our DFT code", "run_in": "RPBE", "as_run": ["Our DFT code strained the relaxed crystal, in RPBE."], "in_general": "The cell is strained slightly along each independent direction, its atoms are relaxed, and the elastic constants are read from the stresses, in the ground state's own method and magnetic order. The moduli are Hill's means for a dense polycrystal at 0 K. They say how a perfect crystal gives at first, and nothing of when it yields or breaks. Our DFT code, VASP or ABINIT gives the forces and stresses, and our own scripts fit the constants to them. Outside our DFT code they also relax the atoms, and they correct VASP's stress for its cutoff."}, "notes": ["Our DFT code strained the relaxed crystal, in RPBE."], "caution": "Some of these results are doubtful; see the notes after them.", "structure": {"cell": {"a": 5.884}, "sites": [["Yb", "4a", 0, 0, 0], ["As", "4b", 0.5, 0.5, 0.5]], "relaxed_in": "RPBE", "starting_structure": "a measured one from the Crystallography Open Database"}, "values": {"bulk_modulus_in_GPa": 52, "shear_modulus_in_GPa": 26, "Young's_modulus_in_GPa": 67}, "notes_on_the_results": {"notes": ["Elastic constants in GPa (atoms relaxed under strains of about 2%): C₁₁ = 125, C₁₂ = 15.7, C₄₄ = 15.0.", "A polycrystal, by Hill's mean: bulk modulus 52.2 GPa, shear modulus 26.0 GPa, Young's modulus 66.9 GPa, Poisson's ratio 0.29. The crystal is so anisotropic that the mean is only a rough guide, since Reuss's and Voigt's bounds put the shear modulus between 21.1 and 30.9 GPa."]}, "run_times": {"this_calculation": ["Our DFT code, RPBE relaxation in a fixed cell for the elastic constants, 2 runs (2 atoms, 20×20×20 k-mesh, 1 step): 7 to 12 s each on 16 vCPUs."]}}